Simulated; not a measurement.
{"formula": "CuAl2O4", "space_group": "Fd-3m", "property": "Raman spectrum", "method": {"name": "harmonic modes at Γ, from force constants by displacements in r²SCAN", "program": "The DFT code, with our own scripts for the modes and their symmetries", "known_error": "In our tests on 11 magnets with a gap, ten of them with a U, half of 62 measured Raman lines were met within 1.2%, and nine in ten within 3.8%."}, "notes": ["Only a few kinds of bond are examined in naming a mode's motion, so it may also stretch others.", "The magnetic order has less symmetry than the atoms, and the modes are averaged over its domains, so any splitting that it causes is left out.", "Scattering by magnons is left out.", "The remaining notes are on the crystal's structure and ground state.", "A real form can lie above another if it is made at high pressure or temperature. DFT can also misrank two forms, as r²SCAN puts rutile above anatase, and hcp Co above bcc.", "r²SCAN can choose the wrong magnetic order, or give one to a crystal that really has none."], "caution": "Some of these results are doubtful; see the notes after them.", "values": {"lines_allowed_by_symmetry": 5, "strongest_line_cm-1": null, "strongest_line_percent_of_area": null, "strongest_line_efficiency_1e-9_per_cm_per_sr": null, "total_efficiency_1e-9_per_cm_per_sr": null, "lines": [{"frequency_cm-1": 179, "symmetry": "T2g", "kinetic_energy_and_motion": "Cu 96%"}, {"frequency_cm-1": 374, "symmetry": "Eg", "kinetic_energy_and_motion": "O 100%"}, {"frequency_cm-1": 466, "symmetry": "T2g", "kinetic_energy_and_motion": "O 97%; stretches Cu–O and Al–O"}, {"frequency_cm-1": 640, "symmetry": "T2g", "kinetic_energy_and_motion": "O 100%"}, {"frequency_cm-1": 765, "symmetry": "A1g", "kinetic_energy_and_motion": "O 100%; stretches Cu–O and Al–O"}], "optical_modes_by_where_symmetry_allows_them": {"Raman": "A1g + Eg + 3T2g", "infrared": "4T1u", "neither Raman nor infrared": "2A2u + 2Eu + T1g + 2T2u"}}, "structure": {"origin_choice": 2, "cell": {"a": 8.079}, "sites": [["Cu", "8a", 0.125, 0.125, 0.125], ["Al", "16d", 0.5, 0.5, 0.5], ["O", "32e", 0.2643, 0.2643, 0.2643]], "relaxed_in": "r²SCAN", "starting_structure": "a calculated one from the Materials Project"}, "ground_state": {"method": "r²SCAN", "program": "dft", "energy_above_hull_meV_per_atom": 73, "magnetic_order": "antiferromagnetic"}, "notes_on_the_results": {"notes": ["The lines' areas aren't calculated. The DFT code gives a magnet's only in a GGA, and in PBEsol without a U this one has no gap, or almost none.", "Its harmonic spectrum, by frozen waves, has a mode of 166i cm⁻¹ at X, so the crystal may distort at 0 K, and all of this is for the undistorted structure.", "The remaining notes are on the crystal's structure and ground state.", "Another structure of this formula, one from the Materials Project in space group Cm, lies 8 meV per atom below the crystal.", "A distortion to a lower symmetry strains the crystal by up to 2.4% and shifts atoms by up to 0.05 Å, which is averaged out in the structure that is given.", "Without a U, the gap in r²SCAN of a compound with moments on an open d shell can be several times too narrow."]}, "run_times": {"this_property": ["r²SCAN finite-difference Γ-point phonons with their ground state (28 atoms, 160 k-points, spin-polarised): 88 min on 16 vCPUs (AMD EPYC).", "PBEsol single point (28 atoms, 32 k-points, spin-polarised): 22 s on 4 vCPUs (AMD EPYC).", "Together these used 23 vCPU-hours."]}}